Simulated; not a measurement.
{"formula": "Na2TlSbF6", "space_group": "R3", "property": "band gap", "method": {"name": "HSE06, without phonons or spin–orbit coupling, but for the values that name the coupling", "program": "dft"}, "notes": ["HSE06's band edges were sought on its k-mesh, at points where the ground state's bands lie at or near their edges, and where its own levels pointed to a narrower gap. So a place that symmetry doesn't fix is usually taken from those bands, and is only rough.", "The change that spin–orbit coupling makes to the gap is from HSE06 made self-consistent with it.", "In our tests on five halides of Tl or Pb, HSE06's gap with the coupling was 0.4 to 1.0 eV narrower than the measured one.", "Coordinates of k are in the reciprocal axes of the conventional cell."], "caution": "The crystal's structure or ground state is in some doubt; see the notes after the results.", "structure": {"cell": {"a": 6.194, "c": 14.801}, "sites": [["Na", "3a", 0, 0, 0], ["Na", "3a", 0, 0, 0.4799], ["Tl", "3a", 0, 0, 0.2486], ["Sb", "3a", 0, 0, 0.6993], ["F", "9b", -0.0344, 0.3495, 0.7261], ["F", "9b", 0.0564, 0.7925, 0.6039]], "relaxed_in": "r²SCAN", "starting_structure": "a calculated one from the Alexandria database"}, "values": {"band_gap_eV": 5.36, "gap_type": "indirect", "valence_top_at": "near k = (0, 0, 0.57)", "conduction_bottom_at": "zone-boundary point k = (0, 0.5, 1)", "least_direct_gap_eV": 5.48, "least_direct_gap_at": "zone-boundary point k = (0, 0.5, 1)", "band_gap_with_spin_orbit_eV": 5.23, "least_direct_gap_with_spin_orbit_eV": 5.35}, "ground_state": {"method": "r²SCAN", "program": "dft", "energy_above_hull_meV_per_atom": 39, "band_gap_eV": 4.58, "band_gap_with_spin_orbit_eV": 4.43, "magnetic_order": "none"}, "notes_on_the_results": {"notes": ["The remaining notes are on the crystal's structure and ground state.", "The crystal's relaxation moved far from the starting structure."], "on_the_method": {"known_error": "In our tests on ten ionic halides to which it gave 4 to 6 eV, HSE06 was 1.1 to 2.6 eV narrower than the measured band gap."}}, "run_times": {"this_property": ["HSE06 single point with band energies, 2 runs (10 atoms, 3×3×3 k-mesh): 10 s (bands at 3 k-points) and 14 s (bands at 4 k-points) on 16 vCPUs (Intel Xeon).", "HSE06+SOC single point with band energies (10 atoms, 3×3×3 k-mesh, bands at 3 k-points): 57 s on 16 vCPUs (AMD EPYC).", "Together these used 22 vCPU-minutes."]}}